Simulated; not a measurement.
{"formula": "Mg4TeSe2S", "space_group": "P-4m2", "property": "refractive index and optical absorption", "method": {"name": "r²SCAN+rVV10 by independent particles, moved to HSE06's gap, without excitons, local fields, phonons or spin–orbit coupling", "program": "dft", "known_error": "In our tests on 54 crystals with direct gaps over 1.2 eV, it missed the refractive index measured below the gap by 3% on average, while Abbe numbers were about a quarter too high, and absorption near the edge was often only half the measured."}, "notes": ["If p, d or f levels of Te form a band edge, spin–orbit coupling mixes them, which can shrink the spread between polarisations.", "The onsets share the error of HSE06's gap. In our tests on 150 semiconductors to which it gave 1 to 4 eV, HSE06 missed the measured gap by 0.3 eV on average, and was up to about 1 eV too narrow in ionic ones.", "The remaining notes are on the crystal's structure and ground state.", "The gap in r²SCAN+rVV10 is typically 20 to 30% too narrow, by our tests."], "caution": "Some of these results are doubtful; see the notes after them.", "values": {"refractive_index_at_long_wavelengths": 2.13, "electronic_permittivity": 4.54, "refractive_index_at_589_nm": 2.22, "refractive_index_at_589_nm_by_polarisation": {"across c": 2.22, "along c": 2.24}, "birefringence_at_long_wavelengths": 0.015, "birefringence_at_589_nm": 0.019, "abbe_number": 17, "onset_of_direct_absorption_at_1_per_μm_eV": 3.53, "onset_above_band_gap_eV": 0.67, "onset_of_direct_absorption_at_10_per_μm_eV": 4.7, "direct_absorption_at_589_nm_per_μm": 0, "efficiency_of_an_ideal_solar_cell_0.5_μm_thick_by_direct_absorption_percent": 2.2}, "structure": {"cell": {"a": 4.259, "c": 11.794}, "sites": [["Mg", "2g", 0, 0.5, 0.1467], ["Mg", "2g", 0, 0.5, 0.6077], ["Te", "1a", 0, 0, 0], ["Se", "2f", 0.5, 0.5, 0.2702], ["S", "1d", 0, 0, 0.5]], "relaxed_in": "r²SCAN+rVV10", "starting_structure": "a calculated one, made by putting other elements into a structure from the Materials Project or the Crystallography Open Database and relaxing it with the learned potential PET-OMat"}, "ground_state": {"method": "r²SCAN+rVV10", "program": "dft", "energy_above_hull_meV_per_atom": 48, "magnetic_order": "none"}, "notes_on_the_results": {"notes": ["Every transition is moved up by 0.32 eV, which makes the least direct gap 3.05 eV, as in HSE06. The band gap in HSE06 is 2.86 eV, and without phonons nothing is absorbed between the two.", "The transition across r²SCAN+rVV10's least direct gap, at Γ, is allowed: its Kane energy 2|p|²/m is 2.15 eV, as a mean over polarisations (3.2 across c and 0.00 along c). That is summed over the 2 transitions within about 0.03 eV of the lowest.", "Direct absorption that is under 1 per μm, but can still matter in a thick piece, begins at the least direct gap of 3.05 eV.", "Some polarisation reaches 1 per μm at 3.18 eV, and at 3.58 eV all of them do, a spread of 0.40 eV. By axis, it is first reached at 3.18 eV across c and 3.58 eV along c.", "Up to 10 eV, the mean ε₂, smoothed, has a peak of 9.7 at 5.8 eV.", "Sunlight (AM1.5G) offers 2.6 mA/cm² above the band gap of 2.86 eV, of which a film 500 nm thick on a mirror, with no reflection at its front, absorbs 0.9 by direct transitions. With only the radiative loss of a perfect absorber with that gap, a film's efficiency would be 2.2%.", "Spin–orbit coupling, which is left out, narrows the least direct gap by 0.26 eV, and may move the onsets by as much."]}, "run_times": {"this_property": ["HSE06 single point with band energies (8 atoms, 50 k-points, bands at 3 k-points): 11 s on 16 vCPUs (AMD EPYC).", "r²SCAN+rVV10 single point with independent-particle optics, 2 runs (8 atoms, 100 k-points): 17 s (1 k-point for the optics, 18 empty bands) and 2.2 min (39 empty bands) on 4 vCPUs (AMD EPYC).", "Together these used 13 vCPU-minutes."]}}